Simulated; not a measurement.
{"material": "amorphous In₇₁Ge₂₉ oxide", "nominal_atomic_percent": {"Ge": 10.96, "In": 26.84, "O": 62.19}, "how_its_cells_were_made": "The learned potential PET-MAD-S 1.6 cooled 6 melts of about 100 atoms (starting temperature 3400 to 3800 K) at 76 to 83 K/ps, with its pressure corrected to DFT's, to 45% of their starting temperature, and then to 300 K in a few ps. VASP, in r²SCAN+rVV10 without spin, then relaxed each glass's atoms and volume at 0 K. Springs kept the hot anions from pairing. So fast a quench leaves more disorder than a real glass has, and the composition may really crystallise or unmix.", "cell": "Number 4 of 6. One cell's values scatter about the glass's.", "atoms_in_the_cell": {"Ge": 11, "In": 28, "O": 64}, "structure": {"method": "A learned potential's quench, last relaxed in r²SCAN+rVV10 by our DFT code.", "cubic_cell_side_angstrom": 11.019, "positions_angstrom": {"Ge": [[8.53, 2.64, 5.08], [6.67, 1.76, 10.69], [5.75, 5.36, 2.36], [2.69, 7.87, 4.25], [4.94, 8.13, 9.82], [2.49, 9.46, 8.33], [8.21, 3.49, 2.17], [10.71, 10.5, 1.97], [8.04, 7.26, 9.65], [9.6, 1.42, 10.61], [2.46, 0.99, 2.9]], "In": [[3.97, 2.73, 7.9], [7.9, 9.63, 0.72], [6.1, 8.15, 4.05], [5.6, 2.73, 4.92], [0.06, 8.29, 10.52], [2.85, 4.21, 4.38], [0.19, 2.63, 6.94], [1.09, 5.97, 6.99], [1.12, 6.26, 1.69], [4.36, 10.72, 5.54], [7.08, 1.21, 7.54], [0.74, 3.1, 1.56], [7.27, 8.55, 7.0], [1.55, 1.09, 9.76], [3.69, 3.28, 0.69], [5.89, 4.78, 9.79], [9.85, 10.1, 8.03], [8.24, 10.27, 4.42], [8.88, 6.93, 1.93], [10.6, 4.7, 4.37], [10.17, 7.88, 4.73], [5.49, 0.29, 2.07], [10.01, 4.74, 9.78], [8.11, 5.11, 6.94], [2.86, 9.18, 0.87], [2.6, 5.71, 9.78], [0.87, 10.55, 5.44], [4.65, 5.94, 6.58]], "O": [[9.21, 8.72, 9.71], [7.88, 2.82, 0.59], [10.63, 0.33, 9.68], [7.56, 7.59, 0.39], [3.04, 2.65, 2.82], [0.64, 5.67, 8.99], [4.02, 8.57, 8.37], [0.71, 1.03, 2.49], [9.43, 0.55, 1.15], [1.26, 4.15, 5.86], [2.15, 1.91, 0.48], [10.94, 0.52, 6.94], [8.24, 7.96, 3.77], [10.57, 6.57, 3.13], [1.93, 2.27, 8.13], [10.42, 6.21, 5.93], [8.21, 1.5, 9.58], [6.97, 9.99, 2.67], [5.31, 1.98, 0.87], [2.97, 6.13, 7.73], [9.9, 3.77, 2.35], [9.66, 3.82, 7.87], [3.84, 3.92, 9.6], [5.04, 1.24, 6.85], [5.12, 0.98, 4.02], [6.53, 8.09, 9.05], [3.09, 6.31, 4.94], [0.81, 8.85, 8.46], [7.19, 3.0, 6.34], [2.64, 10.26, 6.79], [2.01, 4.69, 0.58], [2.72, 10.43, 9.77], [10.29, 2.58, 5.0], [0.9, 9.94, 0.8], [3.44, 10.81, 2.08], [4.06, 8.92, 4.43], [4.59, 6.46, 10.1], [9.3, 9.2, 6.1], [9.73, 8.98, 1.46], [6.14, 5.06, 7.78], [7.55, 5.16, 2.28], [10.6, 2.89, 10.71], [7.75, 10.37, 8.02], [6.38, 9.75, 5.48], [4.14, 3.81, 6.05], [1.24, 8.47, 5.1], [2.43, 0.58, 4.6], [5.36, 7.01, 2.54], [5.97, 2.45, 9.2], [2.3, 7.81, 2.54], [4.8, 9.06, 0.24], [1.94, 7.48, 10.94], [1.27, 4.58, 3.08], [6.25, 7.01, 5.85], [5.05, 4.38, 3.65], [7.99, 5.45, 9.96], [8.23, 0.93, 5.57], [7.58, 2.49, 3.48], [8.55, 4.51, 4.95], [10.34, 6.33, 0.37], [5.31, 4.63, 0.85], [8.51, 6.98, 7.89], [6.62, 0.05, 0.12], [10.39, 10.18, 3.74]]}}, "density": {"method": "The volume that VASP's r²SCAN+rVV10 gave after the learned potential's quench.", "known_error": "It was 4% from the measured density (root mean square) in 45 oxide glasses and dense films.", "g_per_cm3": 6.25}, "thermal_conductivity": {"method": "Calculated by the harmonic theory of Allen and Feldman, in r²SCAN+rVV10 without spin, by our plane-wave PAW DFT code. That relaxed the cell's atoms again at its volume, to 0.003 eV/Å, and found its force constants by perturbation theory, at 500 eV and Γ. They were interpolated to 4×4×4 wavevectors, with the long-ranged forces of the Born charges. A mode's diffusivity sums its couplings to the others by the heat flux, and we gave that sum's delta function a Gaussian's standard deviation of 0.99 meV, which is four spacings of the lower half of the modes. The modes have Bose–Einstein statistics, and the structure is frozen at every temperature. Anharmonicity, the long free paths of sound waves, any electrons' heat and a film's interfaces are left out.", "known_error": "It usually reads low, and it failed its check on films. For about 55 bulk oxide glasses at room temperature, it gave a median 0.8 of the measured value, and 0.65 to 1.1 for eight in ten. About a quarter of those were measured as diffusivities, which we multiplied by our own heat capacities. For 19 oxide and nitride films the median was 0.8 too, but that range was 0.5 to 1.6, and it predicted the changes between one laboratory's films no better than assuming none. In–Zn and In–Ga–Zn oxides read 0.45 to 0.75, and no oxide of Hf or Zr could be checked. Other temperatures are nearly unchecked, and the cold values can be much lower still, as Si₃N₄'s was at 100 K.", "at_300_k_w_per_m_k": 0.718, "along_x_y_and_z_at_300_k_w_per_m_k": [0.762, 0.664, 0.727], "by_temperature_w_per_m_k": {"100 K": 0.417, "150 K": 0.54, "200 K": 0.623, "250 K": 0.679, "300 K": 0.718, "400 K": 0.765, "500 K": 0.791, "600 K": 0.806}}, "dielectric_response": {"method": "Perturbation theory in r²SCAN+rVV10 by our DFT code, on a shifted 2×2×2 mesh, with the ions' part from the harmonic modes at Γ. One soft mode can dominate that part in a cell.", "known_error": "These weren't themselves checked against measurements. In 356 oxide cells both constants were a median 2% above those of a method in VASP, whose static constant erred by about 25% against measured oxides. That one was 1.6 to 1.8 times too high for five of nine films with much La or Zr, and only 0.4 to 0.6 of the four highest measured constants, those of Nb₂O₅, SrTa₂O₆, LaLuO₃ and a bismuth borate.", "electronic_dielectric_constant": 4.1, "static_dielectric_constant": 13.5, "mean_born_charges_e": {"Ge": 3.49, "In": 3.3, "O": -2.04}}, "run_times": ["r²SCAN+rVV10 relaxation, perturbation theory with a field and Allen–Feldman sums in our DFT code (103 atoms): 762 s on 16 vCPUs (AMD EPYC)."]}